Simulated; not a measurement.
{"formula": "V3Ni12Al", "space_group": "P-6m2", "property": "orbital make-up of the electronic states", "method": {"name": "r²SCAN, with Löwdin's projections of the states", "program": "our DFT code", "known_error": "In our tests on 61 crystals, our DFT code and VASP agreed within 0.05 eV on a centre and 1 point on a share nine times in ten, but another choice of orbitals often changes a share by 10 to 60% of itself, and typically moves a centre by 0.1 eV, or by 0.3 for an early metal's d and 0.7 for a metal's p."}, "notes": ["Our DFT code projects the states on free atoms' orbitals, made orthogonal by Löwdin's method, and our own script averages over energy, so counts and shares are approximate.", "A shell's centre is the mean energy of the middle 80% of its filled states, over all its element's atoms, and its marks are the means around their 10% and 90% points. Its count includes its share of the bonds, so a formally empty shell has one too.", "Energies are from the Fermi level, and states are counted down to −12 eV, or −17 for V 3d and Al 3p. A shell may have gaps between its marks, so its centre is a mean and needn't be a level. Weight in a distant band can pull a mark far out, and the centre too.", "Densities of states are of both spins, and are converged to about 5%, except beside narrow peaks and in dips. Those at the Fermi level are averaged over about 0.1 eV, so beside a steep edge they take in its tail.", "The rest of the states lies in shells that aren't named, such as most elements' outer s, or in no orbital, as between the atoms. Most metals' empty p shells aren't projected on, so their neighbours' counts and shares take in part of that weight.", "The remaining notes are on the crystal's structure and ground state.", "r²SCAN can give a metal moments that are too large, or that the real one lacks, and can choose the wrong order."], "values": {"filled_shells": {"V 3d": {"electrons_per_atom": 3.9, "centre_eV": -2.91, "lower_mark_eV": -5.0, "upper_mark_eV": -0.8}, "Ni 3d": {"electrons_per_atom": 8.8, "centre_eV": -2.48, "lower_mark_eV": -4.3, "upper_mark_eV": -1.0}, "Al 3p": {"electrons_per_atom": 2.6, "centre_eV": -4.61, "lower_mark_eV": -7.0, "upper_mark_eV": -1.8}}, "states_at_the_fermi_level_per_eV_per_atom": 0.52, "mean_states_per_eV_per_atom_in_ranges_from_the_fermi_level": {"−1.5 to 0 eV": 1.2, "−0.3 to 0 eV": 0.4, "0 to 0.3 eV": 0.98, "0 to 1.5 eV": 1.06}, "shares_at_the_fermi_level_percent": {"Ni 3d": 48, "V 3d": 41, "Al 3p": 3, "the rest": 8}, "states_at_the_fermi_level_per_eV_per_atom_of_its_element": {"V 3d": 1.15, "Ni 3d": 0.34, "Al 3p": 0.24}}, "structure": {"cell": {"a": 4.97, "c": 8.142}, "sites": [["V", "1a", 0, 0, 0], ["V", "2h", "1/3", "2/3", 0.2509], ["Ni", "3j", 0.5017, 0.4983, 0], ["Ni", "3k", 0.165, 0.835, 0.5], ["Ni", "6n", 0.8351, 0.1649, 0.2473], ["Al", "1f", "2/3", "1/3", 0.5]], "relaxed_in": "r²SCAN", "starting_structure": "a calculated one, made by putting other elements into a structure from the Materials Project or the Crystallography Open Database and relaxing it with the learned potential PET-OMat"}, "ground_state": {"method": "r²SCAN", "program": "our DFT code", "energy_above_hull_meV_per_atom": 13, "magnetic_order": "ferromagnetic"}, "notes_on_the_results": {"notes": ["Within 1.5 eV of the Fermi level the density of states, per eV and atom and averaged over about 0.1 eV, is highest (2.37) at −1.45 eV. Within 1.5 eV of the Fermi level it is lowest (0.36) at −0.15 eV."]}, "run_times": {"this_property": ["Our DFT code, r²SCAN single point with density of states (16 atoms, 320 k-points, 1,800-point k-mesh for the density of states, spin-polarised): 2.1 min on 16 vCPUs (AMD EPYC)."]}}